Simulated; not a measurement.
{"formula": "Zr3MnN", "space_group": "Cmcm", "property": "magnetic moments under pressure", "method": {"name": "r²SCAN, from cells of slightly less and more volume with the shape and atoms relaxed, at 0 K", "program": "dft", "known_error": "In our tests of r²SCAN on three strongly magnetic metals, the net moment's fall with pressure was within 12% of the measured one in two of them, but three times too small in YFe₂, and in 29 crystals whose d ln m/d ln V was 1 or more, another meta-GGA found no magnetic order in half, and typically differed by a factor of two in the rest."}, "notes": ["The remaining notes are on the crystal's structure and ground state.", "r²SCAN can give a metal moments that are too large, or that the real one lacks, and can choose the wrong order."], "structure": {"cell": {"a": 3.296, "b": 11.748, "c": 8.932}, "sites": [["Zr", "4c", 0, 0.0472, 0.25], ["Zr", "8f", 0, 0.3721, 0.0485], ["Mn", "4c", 0, 0.7442, 0.25], ["N", "4a", 0, 0, 0]], "relaxed_in": "r²SCAN", "starting_structure": "a calculated one from the Alexandria database"}, "values": {"log_moment_slope_with_log_volume": 0.78, "hydrostatic_bulk_modulus_GPa": 119}, "ground_state": {"method": "r²SCAN", "program": "dft", "energy_above_hull_meV_per_atom": 30, "magnetic_order": "antiferromagnetic"}, "notes_on_the_results": {"notes": ["With 2% less and more volume (steps of 0.02 in ln V), and the shape and atoms relaxed, in the same magnetic order, the pressure changes by +2.48 and −2.28 GPa, which is a bulk modulus of 119 GPa. Each 1% of volume changes a by 0.27%, b by 0.37% and c by 0.37%.", "The integral of the spin density's size, which is 0.93 μB per atom, changes by −1.63% when squeezed and by +1.50% when stretched, so d ln m/d ln V is 0.78."]}, "run_times": {"this_property": ["r²SCAN relaxation in a fixed cell, 6 runs (10 atoms, 600 k-points, spin-polarised): from 41 s (2 steps) to 79 s (4 steps) on 16 vCPUs (AMD EPYC), summing to 6.0 min."]}}